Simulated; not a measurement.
{"material": "P6₃/mmc Cr₂AlC(0001) on Pm-3n Mo₃Ge(110)", "family": "joints between two conductors", "design": {"substrate": "Mo3Ge", "film": "Cr2AlC", "fit": 1}, "method": "One abrupt interface between two stoichiometric slabs in vacuum, at 0 K, with the film strained to the substrate. Each crystal was relaxed beforehand in r²SCAN+rVV10 in VASP. The learned potential PET-MAD ranked its faces and endings, and with D3 chose the arrangement, and but for a ferromagnet set the film's thinning and inner displacements and each slab's far face, which DFT holds as they are. r²SCAN+rVV10 in our DFT code (PAW, 480 eV, dipole correction) relaxed up to 6 Å on each side of the interface, and the same atoms of each slab alone, for up to three pairs of endings. The values are those of the pair with the highest work of separation less what its two cuts cost in the potential.", "check_against_measurements": {"summary": "The works were compared with published values for 30 pairs. The 6 pairs of solid elements, whose values rest on estimated surface energies, were 0.27 J/m² off (root mean square), but the 24 of a metal on a carbide, nitride or boride, mostly measured as liquid drops and then raised by 28% (the median by which the solid metals' calculated surface energies exceed their liquids' measured surface tensions), were 1.3 J/m² too high on average, and their differences hardly beat predicting none (1.15 against 1.26 J/m²). The work functions of 41 faces, nearly all of elements, were 0.31 eV off, and 0.11 eV too low on average. Works between other compounds, and the distance, are unchecked. About a fifth of the library was added after this comparison: most of its magnets, ordered alloys and semimetals, every crystal of over 24 atoms, and those with Pr, Nd or a noble gas.", "properties": {"work of separation": {"bar": "missed, with an error in a change of 1.18 J/m², against a bar of 0.45 and 1.44 for predicting no change", "least_change_taken_as_resolved": "1.45 J/m²"}, "contact potential": {"bar": "missed, with an error in a change of 0.41 eV, against a bar of 0.30 and 0.82 for predicting no change", "least_change_taken_as_resolved": "0.45 eV"}}}, "known_limit": "Where a line on other endings gives only their values, their warnings weren't printed. Such an ending may have a field, charge in its bands, next to no gap or rearranged atoms, as about half of those in a test of junctions did.", "warnings": ["Nothing tests whether the two crystals would react, or whether this interface could be grown. Other faces, endings or oxygen contents can give very different values."], "substrate": {"formula": "Mo3Ge", "space_group": "Pm-3n", "lattice_lengths_A": [4.932, 4.932, 4.932], "face": "(110)", "cells_in_the_ending": 1, "outer_planes_before_relaxing": "Mo₂, Mo₂ at 0.9 Å, Mo₂ at 1.7 Å, Ge₂ at 2.6 Å", "bare_work_function_eV": 3.97}, "film": {"formula": "Cr2AlC", "space_group": "P6_3/mmc", "lattice_lengths_A": [2.824, 2.824, 12.603], "face": "(0001)", "cells_in_the_ending": 1, "outer_planes_before_relaxing": "Cr, C at 1.1 Å, Cr at 2.1 Å", "bare_work_function_eV": 4.72}, "fit": "10 cells of Cr₂AlC(0001) on 2 of Mo₃Ge(110), with [1-100] along [001], in 68.8 Å² and 144 atoms; the film is strained by +0.8% and −1.2% in the plane and +0.0% along its normal", "values": {"work_of_separation_J_per_m2": 5.03, "shortest_distance_across_A": 2.22, "contact_potential_eV": 0.75}, "standard_errors": {}, "definitions": {"work_of_separation_J_per_m2": "The energy to part the interface into two relaxed slabs, with the film still strained.", "shortest_distance_across_A": "The shortest distance between an atom of the substrate and one of the film.", "contact_potential_eV": "The film's work function less the substrate's, on the bare faces that join."}, "search": ["the learned potential PET-MAD, with D3's dispersion, relaxed 48 placings of 6 pairs of endings, and has a work of separation of 5.58 J/m² for this one", "Mo₃Ge ends, before relaxing and in one cell of its face, in Mo₂, Mo₂ at 0.9 Å, Mo₂ at 1.7 Å, Ge₂ at 2.6 Å", "Cr₂AlC ends, before relaxing and in one cell of its face, in Cr, C at 1.1 Å, Cr at 2.1 Å"], "other_endings": ["in the same DFT with Mo₃Ge ending in Ge, Mo₂ at 0.9 Å, Mo₂ at 1.7 Å, Mo₂ at 2.6 Å, which ranks 0.76 J/m² behind: contact potential +0.12 eV and work of separation 4.23 J/m²", "in the same DFT with Cr₂AlC ending in Al, Cr at 2.1 Å, which ranks 0.82 J/m² behind: contact potential +0.53 eV and work of separation 4.20 J/m²"], "bonding": "shortest distance across 2.22 Å (Cr–Mo, the film's atom first); contacts within 1.17 times their covalent radii and 0.7 Å of both atoms' shortest: Cr–Mo 40.7 per nm² at 2.22–3.43 Å, C–Mo 2.9 per nm² at 2.44 Å", "structure": {"cell_A": [[4.932, 0.0, 0.0], [0.0, 13.949, 0.0], [0.0, 0.0, 38.4]], "symbols": "Ge Ge Mo Mo Mo Mo Mo Mo Ge Ge Mo Mo Mo Mo Mo Mo Ge Ge Mo Mo Mo Mo Mo Mo Ge Ge Mo Mo Mo Mo Mo Mo Ge Ge Mo Mo Mo Mo Mo Mo Ge Ge Mo Mo Mo Mo Mo Mo Ge Ge Mo Mo Mo Mo Mo Mo Ge Ge Mo Mo Mo Mo Mo Mo Al Cr C Cr Al Cr C Cr Al Cr C Cr Al Cr C Cr Al Cr C Cr Al Cr C Cr Al Cr C Cr Al Cr C Cr Al Cr C Cr Al Cr C Cr Al Cr C Cr Al Cr C Cr Al Cr C Cr Al Cr C Cr Al Cr C Cr Al Cr C Cr Al Cr C Cr Al Cr C Cr Al Cr C Cr Al Cr C Cr", "substrate_atoms": 64, "positions_from_the_learned_potential_A": [[0.01, 13.92, 6.6], [2.47, 3.52, 6.6], [2.47, 6.22, 7.36], [0.0, 4.24, 7.35], [1.24, 1.75, 8.27], [3.7, 1.74, 8.26], [2.47, 4.42, 9.09], [0.0, 6.04, 9.08], [0.0, 3.49, 9.96], [2.47, 0.0, 9.96], [2.47, 2.61, 10.81], [0.0, 0.88, 10.81], [1.23, 5.23, 11.69], [3.7, 5.23, 11.69], [2.47, 0.87, 12.56], [0.0, 2.62, 12.56], [0.0, 0.0, 13.43], [2.47, 3.49, 13.43], [2.47, 6.09, 14.29], [0.0, 4.36, 14.29], [1.23, 1.74, 15.17], [3.7, 1.74, 15.17], [2.47, 4.35, 16.06], [4.93, 6.11, 16.02], [0.01, 3.51, 16.86], [2.47, 13.92, 16.86], [2.48, 2.64, 17.83], [0.01, 0.84, 17.83], [1.23, 5.27, 18.69], [3.72, 5.26, 18.69], [2.49, 0.67, 19.36], [0.03, 2.82, 19.36], [0.01, 6.94, 6.6], [2.47, 10.49, 6.6], [2.47, 13.2, 7.36], [0.0, 11.22, 7.35], [1.24, 8.72, 8.27], [3.7, 8.72, 8.26], [2.47, 11.4, 9.09], [0.0, 13.01, 9.08], [0.0, 10.46, 9.96], [2.47, 6.98, 9.96], [2.47, 9.58, 10.81], [0.0, 7.86, 10.81], [1.23, 12.21, 11.69], [3.7, 12.21, 11.69], [2.47, 7.85, 12.56], [0.0, 9.59, 12.56], [0.0, 6.97, 13.43], [2.47, 10.46, 13.43], [2.47, 13.08, 14.29], [4.93, 11.34, 14.29], [1.22, 8.72, 15.14], [3.69, 8.72, 15.14], [2.47, 11.33, 16.02], [0.0, 13.08, 16.06], [4.92, 10.47, 16.85], [2.46, 6.97, 16.85], [2.44, 9.62, 17.77], [4.9, 7.82, 17.76], [1.24, 12.17, 18.69], [3.69, 12.16, 18.7], [2.43, 7.81, 19.37], [4.89, 9.62, 19.37], [0.9, 1.04, 31.8], [0.07, 2.43, 29.62], [4.18, 1.04, 28.56], [0.88, 1.04, 27.48], [0.06, 2.45, 25.48], [0.88, 1.0, 23.52], [4.19, 0.99, 22.49], [0.1, 2.36, 21.53], [0.9, 3.83, 31.8], [0.07, 5.22, 29.62], [4.18, 3.83, 28.56], [0.88, 3.83, 27.48], [0.05, 5.29, 25.4], [0.88, 3.88, 23.46], [4.13, 3.79, 22.36], [0.07, 4.99, 21.13], [3.37, 2.43, 31.8], [2.54, 3.83, 29.62], [1.71, 2.43, 28.56], [3.35, 2.43, 27.48], [2.52, 3.88, 25.46], [3.35, 2.48, 23.52], [1.73, 2.49, 22.49], [2.55, 3.7, 21.01], [0.9, 6.62, 31.8], [0.07, 8.01, 29.62], [4.18, 6.62, 28.56], [0.88, 6.62, 27.48], [0.06, 8.03, 25.25], [0.94, 6.68, 23.1], [4.2, 6.51, 22.13], [0.1, 7.6, 20.75], [3.37, 5.22, 31.8], [2.54, 6.62, 29.62], [1.71, 5.22, 28.56], [3.35, 5.22, 27.48], [2.51, 6.66, 25.32], [3.34, 5.23, 23.31], [1.69, 5.08, 22.24], [2.59, 6.22, 21.02], [0.9, 9.41, 31.8], [0.07, 10.8, 29.62], [4.18, 9.41, 28.56], [0.88, 9.41, 27.48], [0.05, 10.76, 25.33], [0.89, 9.34, 22.89], [4.28, 9.41, 21.68], [0.12, 11.2, 21.02], [3.37, 8.01, 31.8], [2.54, 9.41, 29.62], [1.71, 8.01, 28.56], [3.35, 8.01, 27.48], [2.53, 9.39, 25.25], [3.35, 8.08, 22.89], [1.82, 8.01, 21.67], [2.57, 9.83, 20.76], [0.9, 12.2, 31.8], [0.07, 13.59, 29.62], [4.18, 12.2, 28.56], [0.88, 12.2, 27.48], [0.05, 13.54, 25.46], [0.87, 12.19, 23.31], [4.16, 12.33, 22.25], [0.08, 13.72, 21.01], [3.37, 10.8, 31.8], [2.54, 12.2, 29.62], [1.71, 10.8, 28.56], [3.35, 10.8, 27.48], [2.51, 12.13, 25.4], [3.41, 10.75, 23.1], [1.73, 10.92, 22.13], [2.54, 12.44, 21.13], [3.37, 13.59, 31.8], [2.54, 1.04, 29.62], [1.71, 13.59, 28.56], [3.35, 13.59, 27.48], [2.53, 1.02, 25.48], [3.35, 13.54, 23.46], [1.66, 13.63, 22.37], [2.57, 1.11, 21.53]], "relaxed_positions_A": [[0.01, 13.92, 6.6], [2.47, 3.52, 6.6], [2.47, 6.22, 7.36], [0.0, 4.24, 7.35], [1.24, 1.75, 8.27], [3.7, 1.74, 8.26], [2.47, 4.42, 9.09], [0.0, 6.04, 9.08], [0.0, 3.49, 9.96], [2.47, 0.0, 9.96], [2.47, 2.61, 10.81], [0.0, 0.88, 10.81], [1.23, 5.23, 11.69], [3.7, 5.23, 11.69], [2.47, 0.87, 12.56], [0.0, 2.62, 12.56], [0.0, 0.0, 13.43], [2.47, 3.49, 13.43], [2.47, 6.09, 14.3], [0.0, 4.35, 14.29], [1.24, 1.74, 15.18], [3.71, 1.74, 15.18], [2.47, 4.34, 16.05], [4.94, 6.1, 16.03], [0.01, 3.51, 16.88], [2.48, 13.92, 16.88], [2.48, 2.66, 17.86], [0.02, 0.82, 17.86], [1.25, 5.27, 18.72], [3.73, 5.28, 18.72], [2.5, 0.69, 19.37], [0.04, 2.8, 19.37], [0.01, 6.94, 6.6], [2.47, 10.49, 6.6], [2.47, 13.2, 7.36], [0.0, 11.22, 7.35], [1.24, 8.72, 8.27], [3.7, 8.72, 8.26], [2.47, 11.4, 9.09], [0.0, 13.01, 9.08], [0.0, 10.46, 9.96], [2.47, 6.98, 9.96], [2.47, 9.58, 10.81], [0.0, 7.86, 10.81], [1.23, 12.21, 11.69], [3.7, 12.21, 11.69], [2.47, 7.85, 12.56], [0.0, 9.59, 12.56], [0.0, 6.97, 13.43], [2.47, 10.46, 13.43], [2.47, 13.08, 14.29], [4.93, 11.35, 14.3], [1.23, 8.72, 15.14], [3.7, 8.72, 15.14], [2.47, 11.33, 16.03], [0.01, 13.09, 16.05], [4.93, 10.48, 16.86], [2.47, 6.95, 16.86], [2.46, 9.61, 17.76], [4.92, 7.82, 17.76], [1.27, 12.16, 18.72], [3.71, 12.16, 18.72], [2.44, 7.79, 19.36], [4.91, 9.64, 19.36], [0.89, 1.04, 31.81], [0.06, 2.44, 29.63], [4.16, 1.04, 28.57], [0.87, 1.04, 27.49], [0.05, 2.46, 25.5], [0.87, 1.0, 23.54], [4.16, 1.0, 22.52], [0.06, 2.38, 21.55], [0.89, 3.83, 31.81], [0.06, 5.23, 29.63], [4.16, 3.83, 28.57], [0.87, 3.83, 27.49], [0.03, 5.31, 25.41], [0.87, 3.88, 23.47], [4.12, 3.81, 22.39], [0.06, 5.01, 21.15], [3.35, 2.44, 31.81], [2.52, 3.83, 29.63], [1.7, 2.44, 28.57], [3.34, 2.44, 27.49], [2.51, 3.9, 25.47], [3.33, 2.48, 23.54], [1.7, 2.47, 22.52], [2.52, 3.7, 21.12], [0.89, 6.62, 31.81], [0.06, 8.02, 29.63], [4.16, 6.62, 28.57], [0.87, 6.62, 27.49], [0.02, 8.04, 25.28], [0.9, 6.69, 23.13], [4.17, 6.52, 22.15], [0.05, 7.68, 20.83], [3.35, 5.23, 31.81], [2.52, 6.62, 29.63], [1.7, 5.23, 28.57], [3.34, 5.23, 27.49], [2.48, 6.68, 25.35], [3.32, 5.24, 23.34], [1.68, 5.11, 22.28], [2.56, 6.27, 21.07], [0.89, 9.41, 31.81], [0.06, 10.81, 29.63], [4.16, 9.41, 28.57], [0.87, 9.41, 27.49], [0.02, 10.75, 25.35], [0.87, 9.34, 22.94], [4.27, 9.42, 21.71], [0.09, 11.16, 21.07], [3.35, 8.02, 31.81], [2.52, 9.41, 29.63], [1.7, 8.02, 28.57], [3.34, 8.02, 27.49], [2.49, 9.39, 25.28], [3.34, 8.09, 22.94], [1.8, 8.01, 21.71], [2.52, 9.75, 20.83], [0.89, 12.2, 31.81], [0.06, 13.6, 29.63], [4.16, 12.2, 28.57], [0.87, 12.2, 27.49], [0.04, 13.53, 25.47], [0.86, 12.18, 23.34], [4.14, 12.32, 22.28], [0.05, 13.73, 21.13], [3.35, 10.81, 31.81], [2.52, 12.2, 29.63], [1.7, 10.81, 28.57], [3.34, 10.81, 27.49], [2.5, 12.11, 25.41], [3.37, 10.74, 23.13], [1.71, 10.91, 22.16], [2.52, 12.42, 21.15], [3.35, 13.6, 31.81], [2.52, 1.04, 29.63], [1.7, 13.6, 28.57], [3.34, 13.6, 27.49], [2.52, 1.02, 25.5], [3.34, 13.55, 23.47], [1.66, 13.62, 22.39], [2.53, 1.1, 21.55]], "largest_force_eV_per_A": 0.074}, "run_times": ["structure search with the learned potential PET-MAD and D3 (144 atoms): 285 s on 16 vCPUs (AMD EPYC).", "r²SCAN+rVV10 relaxation of a slab in our DFT code, 7 runs (64 to 144 atoms): 47 to 1,269 s each on 16 vCPUs (AMD EPYC, Intel Xeon).", "r²SCAN+rVV10 single point of a slab in our DFT code, 7 runs (64 to 144 atoms): 44 to 375 s each on 16 vCPUs (AMD EPYC, Intel Xeon)."]}